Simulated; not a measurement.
{"formula": "YHfRu2", "space_group": "Fm-3m", "property": "relaxed structure and formation energy", "method": {"name": "r²SCAN", "program": "our DFT code", "known_error": "On alloys and other crystals with few anions or none in our tests, it missed measured formation enthalpies by 0.05 eV per atom and volumes by 1.5% on average. Its competing phases and elements may have used any of our builds. Put on one zero, their energies agreed within 0.13 meV per atom in nine of ten, but about one magnetic run in fifty ended in another state."}, "notes": ["A learned potential took the relaxation's first steps, and DFT finished it. No distortion of lower symmetry was looked for, except any that an order of spins or orbitals brings, so the crystal may be unstable against one.", "The values with spin–orbit coupling rest on a further run, with no atom moved. All the others leave it out.", "The hull is built from a list of measured and predicted phases of these elements, in the same method. Most of those were relaxed by a learned potential and then loosely by DFT, which in a few left the potential's cell as it was.", "In our tests the cohesive energies of 22 transition metals missed by 0.4 eV per atom on average, and a compound carries its elements' errors in proportion.", "The states at the Fermi level are averaged over about 0.1 eV.", "The formation energy is relative to hcp Y (ferromagnetic in r²SCAN, unlike the real metal; the moments lower that metal by about 40 meV per Y atom), hcp Hf and hcp Ru."], "structure": {"cell": {"a": 6.605}, "sites": [["Y", "4a", 0, 0, 0], ["Hf", "4b", 0.5, 0.5, 0.5], ["Ru", "8c", 0.25, 0.25, 0.25]], "relaxed_in": "r²SCAN", "before_relaxation": {"source": "a calculated one from the Alexandria database", "space_group": "Fm-3m", "cell": {"a": 6.639}, "sites": [["Y", "4a", 0, 0, 0], ["Hf", "4b", 0.5, 0.5, 0.5], ["Ru", "8c", 0.25, 0.25, 0.25]]}}, "values": {"formation_energy_eV_per_atom": -0.552, "energy_above_hull_meV_per_atom": 52, "cohesive_energy_eV_per_atom": 6.32, "band_gap_eV": 0.0, "states_at_fermi_level_per_eV_per_atom": 0.4, "unenhanced_sommerfeld_coefficient_mJ_per_K2_per_mol_of_atoms": 0.94, "density_g_per_cm3": 10.82, "volume_Å3_per_atom": 18.01, "magnetic_order": "none", "formation_energy_with_spin_orbit_eV_per_atom": -0.555, "band_gap_with_spin_orbit_eV": 0.0, "states_at_fermi_level_with_spin_orbit_per_eV_per_atom": 0.4, "dimensions_of_bonding": 3, "is_polar": false, "nearest_neighbours_Å": {"Hf–Ru": 2.86, "Y–Ru": 2.86}, "neighbours": {"Y": "8 Ru at 2.86 Å and 6 Hf at 3.30 Å", "Hf": "8 Ru at 2.86 Å and 6 Y at 3.30 Å", "Ru": "4 Y at 2.86 Å, 4 Hf at 2.86 Å and 6 Ru at 3.30 Å"}, "lowest_mixture_of_other_formulas": [{"formula": "YHf2Ru3", "space_group": "P4/mmm", "share_of_atoms": 0.75, "formation_energy_eV_per_atom": -0.698, "structure_is_from": "Alexandria"}, {"formula": "Y3Ru2", "space_group": "I4/mmm", "share_of_atoms": 0.156, "formation_energy_eV_per_atom": -0.331, "structure_is_by_analogy": true}, {"formula": "YRu2", "space_group": "P6_3/mmc", "share_of_atoms": 0.094, "formation_energy_eV_per_atom": -0.314, "structure_is_from": "the Materials Project"}], "energy_above_that_mixture_meV_per_atom": 52}, "repeats": [{"of": "relaxation and ground state", "report": ["VASP relaxed YHfRu₂ again in r²SCAN, from our DFT code's structure but with its own starting spins, with VASP's own PAW files and energies of the elements. Our DFT code's values are in brackets.", "It has space group Fm-3m, with a = 6.600 Å (6.605 Å).", "Formation energy: −0.557 eV per atom (−0.552).", "Volume: 17.97 Å³ per atom (18.01).", "Gap: 0.00 eV (0.00)."], "run_times": {"this_calculation": ["The learned potential PET-OMat, finite-difference Hessian to precondition DFT's relaxation, 2 runs (4 atoms): 13 to 14 s each on 4 vCPUs (AMD EPYC)."]}}], "notes_on_the_results": {"notes": ["Another structure of this formula, one from Alexandria in space group P4/mmm, lies 46 meV per atom below the crystal. That structure has a formation energy of −0.598 eV per atom and 18.1 Å³ per atom, and is listed with 4 atoms in its primitive cell. On its own mesh of k-points, that structure's gap is zero in r²SCAN.", "The relaxed crystal is itself among the listed phases, one built by analogy.", "No lower state came from starting with parallel spins."]}, "run_times": {"relaxation_and_ground_state": ["The learned potential PET-MAD, first guess at the structure, which DFT may not use (4 atoms): 11 s on 4 vCPUs (AMD EPYC).", "Our DFT code, r²SCAN single point, 4 runs (4 atoms): from 5 s (432 k-points, light settings) to 7 s (432 k-points, spin-polarised, light settings) on 4 vCPUs (Intel Xeon), summing to 25 s.", "Our DFT code, r²SCAN relaxation, 2 runs (4 atoms): 11 s (8×8×8 k-mesh, 5 steps) and 16 s (14×14×14 k-mesh, 4 steps) on 4 vCPUs (Intel Xeon).", "Our DFT code, r²SCAN single point with band energies (4 atoms, 9×9×9 k-mesh, bands at 108 k-points): 10 s on 4 vCPUs (Intel Xeon).", "Our DFT code, r²SCAN single point with density of states (4 atoms, 12×12×12 k-mesh): 10 s on 4 vCPUs (Intel Xeon).", "Our DFT code, r²SCAN+SOC single point with density of states (4 atoms, 12×12×12 k-mesh): 12 s on 16 vCPUs (Intel Xeon).", "Together these used 8.7 vCPU-minutes."]}}